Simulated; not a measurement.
{"material": "amorphous B₀.₅Si₀.₅O₁.₀₇N₀.₄₆ on Ge", "family": "amorphous insulators on silicon, germanium and other cubic channels", "design": {"channel": "Ge", "host": "B", "guest": "Si", "share": 0.5, "nitrogen": 0.3}, "what": "one periodic stack of amorphous B₀.₅Si₀.₅O₁.₀₇N₀.₄₆ and Ge(001), with two interfaces", "formula": "B32Ge88N34O77Si32", "method": "A stack is periodic, with two abrupt interfaces on Ge(001), and has no native oxide, interlayer, hydrogen or fixed charge. The insulator has just enough extra anions to take the electrons of the faces' cut bonds. The insulator was melted and quenched between the faces by the learned potential PET-MAD, with every mass set to 25 u, under restraints that keep the channel whole, its back bonds free of anions, the anions apart and the film unpolarised. Then r²SCAN relaxed it for up to about eight steps at one k-point, with the channel's inner planes held, and lined up the two sides by the potentials at their atoms. The insulator's edges are medians over 6 cells of the glass alone, which PET-MAD quenched and r²SCAN relaxed. They are from PBE0 with 1/ε∞ of exact exchange, in one snapshot of PET-MAD's zero-point and 300 K vibrations. The channel's edges are HSE06's at r²SCAN's lattice, with the valence edge raised as spin–orbit coupling raises r²SCAN's. The code is our DFT code, but for the channel's lattice and spin–orbit shift and the glass's ε∞, which are VASP's.", "check_against_measurements": {"summary": "This method failed its check, against internal photoemission from one group on 12 channels and photoemission from seven groups on silicon. Between channels, a change in the insulator's conduction edge over the channel's valence edge was 0.68 eV off (root mean square), where 0.5 was allowed and predicting no change gives 0.70. A change of insulator was 0.69 eV off for electrons, against 0.64, and 0.87 for holes, against 0.92. Without silica, both were about twice as far off as predicting no change. Against internal photoemission, the conduction edges of insulators other than silica lay 0.5 eV too low on silicon, on average, and 0.5 eV too high on germanium. Barriers for holes were 0.7 eV too high on average, and Al₂O₃'s and HfO₂'s on silicon 0.9 to 2.3 eV too high. Nine of the alloy channels weren't compared, SiGe among them. The channel's gap, which the barrier for electrons subtracts, is unchecked, as are the density, the permittivity and the bonds.", "properties": {}}, "caveats": ["The potential feels no long-range field, and it sets where the ions near the interface end up, and so the interface's dipole. Melting eight pairs again in r²SCAN moved their mean barriers by up to 0.7 eV, and the standard errors leave that out.", "A stack has a gap if r²SCAN gives it over 0.3 eV at its one k-point. The others are averaged in, and the mean is unsound if they are the majority.", "By our own rule, a cell is partly crystallised if its cations' strongest Bragg peak is over half a perfect crystal's. Glassy ones have 0.15 to 0.4 of it, and some lie between.", "The hybrid's gaps of these glasses can miss those of real films by about 2 eV either way. Silica's is 9.9 eV against a measured 8.9 (Afanas'ev and Stesmans, 2000)."], "this_stack": {"electron_barrier_ev": null, "hole_barrier_ev": null, "r2scan_gap_at_one_k_point_ev": 0.042}, "mean_of_all_stacks": {"electron_barrier_ev": null, "hole_barrier_ev": null, "percent_with_a_gap": 0.0}, "partly_crystallised": false, "strongest_bragg_peak_of_the_cations": 0.168, "mean_atom_of_the_channel_faces": {"bonds_to_insulator_anions": 1.938, "bonds_to_insulator_cations": 0.188, "bonds_along_the_face": 0.0, "share_with_under_four_bonds": 0.125}, "largest_force_left_ev_angstrom": 0.43, "quench_ps": 13.8, "structure_from_learned_potential": {"lattice_angstrom": [[11.361, 0.0, 0.0], [0.0, 11.361, 0.0], [0.0, 0.0, 33.284]], "sites_fractional": [["Ge", 0.0046, 0.9835, 0.4367], ["Ge", 0.2871, 0.2892, 0.4204], ["Ge", 0.0077, 0.5193, 0.4271], ["Ge", 0.2252, 0.7138, 0.4441], ["Ge", 0.4922, 0.027, 0.438], ["Ge", 0.7305, 0.2209, 0.4241], ["Ge", 0.4978, 0.4822, 0.4236], ["Ge", 0.7907, 0.7717, 0.4359], ["Ge", 0.1253, 0.3837, 0.3848], ["Ge", 0.388, 0.1334, 0.3821], ["Ge", 0.1355, 0.8665, 0.3921], ["Ge", 0.3747, 0.6318, 0.3906], ["Ge", 0.6345, 0.3714, 0.3818], ["Ge", 0.8908, 0.1181, 0.3889], ["Ge", 0.6202, 0.8757, 0.395], ["Ge", 0.8862, 0.643, 0.3835], ["Ge", 0.0016, 0.2519, 0.3435], ["Ge", 0.2529, 0.0004, 0.3452], ["Ge", 0.0112, 0.7605, 0.3416], ["Ge", 0.2529, 0.508, 0.3432], ["Ge", 0.5064, 0.2539, 0.3387], ["Ge", 0.7484, 0.9961, 0.3463], ["Ge", 0.5026, 0.7552, 0.3459], ["Ge", 0.7584, 0.5078, 0.3429], ["Ge", 0.125, 0.125, 0.2987], ["Ge", 0.375, 0.375, 0.2987], ["Ge", 0.125, 0.625, 0.2987], ["Ge", 0.375, 0.875, 0.2987], ["Ge", 0.625, 0.125, 0.2987], ["Ge", 0.875, 0.375, 0.2987], ["Ge", 0.625, 0.625, 0.2987], ["Ge", 0.875, 0.875, 0.2987], ["Ge", 0.0, 0.0, 0.256], ["Ge", 0.25, 0.25, 0.256], ["Ge", 0.0, 0.5, 0.256], ["Ge", 0.25, 0.75, 0.256], ["Ge", 0.5, 0.0, 0.256], ["Ge", 0.75, 0.25, 0.256], ["Ge", 0.5, 0.5, 0.256], ["Ge", 0.75, 0.75, 0.256], ["Ge", 0.125, 0.375, 0.2133], ["Ge", 0.375, 0.125, 0.2133], ["Ge", 0.125, 0.875, 0.2133], ["Ge", 0.375, 0.625, 0.2133], ["Ge", 0.625, 0.375, 0.2133], ["Ge", 0.875, 0.125, 0.2133], ["Ge", 0.625, 0.875, 0.2133], ["Ge", 0.875, 0.625, 0.2133], ["Ge", 0.0, 0.25, 0.1707], ["Ge", 0.25, 0.0, 0.1707], ["Ge", 0.0, 0.75, 0.1707], ["Ge", 0.25, 0.5, 0.1707], ["Ge", 0.5, 0.25, 0.1707], ["Ge", 0.75, 0.0, 0.1707], ["Ge", 0.5, 0.75, 0.1707], ["Ge", 0.75, 0.5, 0.1707], ["Ge", 0.125, 0.125, 0.128], ["Ge", 0.375, 0.375, 0.128], ["Ge", 0.125, 0.625, 0.128], ["Ge", 0.375, 0.875, 0.128], ["Ge", 0.625, 0.125, 0.128], ["Ge", 0.875, 0.375, 0.128], ["Ge", 0.625, 0.625, 0.128], ["Ge", 0.875, 0.875, 0.128], ["Ge", 0.0018, 0.0009, 0.0837], ["Ge", 0.2466, 0.2567, 0.0875], ["Ge", 0.0003, 0.4981, 0.0858], ["Ge", 0.2508, 0.7535, 0.0847], ["Ge", 0.5095, 0.9924, 0.0847], ["Ge", 0.7596, 0.2428, 0.0851], ["Ge", 0.4899, 0.5082, 0.0907], ["Ge", 0.7579, 0.744, 0.085], ["Ge", 0.1193, 0.3718, 0.0429], ["Ge", 0.3761, 0.1294, 0.051], ["Ge", 0.1268, 0.8768, 0.041], ["Ge", 0.3729, 0.6212, 0.0448], ["Ge", 0.6215, 0.3831, 0.0571], ["Ge", 0.882, 0.1163, 0.0352], ["Ge", 0.6444, 0.8697, 0.0402], ["Ge", 0.8832, 0.6196, 0.0413], ["Ge", 0.036, 0.2293, 0.9946], ["Ge", 0.2499, 0.0265, 0.0062], ["Ge", 0.0075, 0.7473, 0.9973], ["Ge", 0.2142, 0.5287, 0.005], ["Ge", 0.5128, 0.2534, 0.0147], ["Ge", 0.7988, 0.9532, 0.9901], ["Ge", 0.5376, 0.7066, 0.008], ["Ge", 0.7369, 0.4884, 0.0094], ["B", 0.9653, 0.7393, 0.8077], ["N", 0.0949, 0.0398, 0.4791], ["N", 0.4681, 0.1353, 0.6327], ["Si", 0.6722, 0.8758, 0.6121], ["O", 0.9848, 0.4461, 0.7067], ["O", 0.2745, 0.0382, 0.9133], ["O", 0.7089, 0.8796, 0.6599], ["O", 0.5337, 0.3742, 0.5117], ["O", 0.4055, 0.7372, 0.84], ["O", 0.3235, 0.253, 0.9258], ["O", 0.2852, 0.7392, 0.7824], ["O", 0.2336, 0.233, 0.466], ["Si", 0.1273, 0.24, 0.732], ["O", 0.0336, 0.1417, 0.6442], ["N", 0.2878, 0.8278, 0.7146], ["O", 0.2052, 0.0011, 0.667], ["O", 0.1661, 0.6473, 0.5434], ["N", 0.9061, 0.845, 0.9644], ["Si", 0.0728, 0.5192, 0.852], ["O", 0.0278, 0.6407, 0.6847], ["B", 0.9359, 0.5546, 0.6901], ["B", 0.0312, 0.7153, 0.6532], ["N", 0.126, 0.6036, 0.8916], ["O", 0.7537, 0.0225, 0.5057], ["O", 0.6316, 0.2245, 0.5635], ["O", 0.7956, 0.8599, 0.5896], ["B", 0.9267, 0.8467, 0.9202], ["O", 0.19, 0.0525, 0.8406], ["O", 0.4949, 0.5382, 0.7948], ["Si", 0.1099, 0.0307, 0.5323], ["B", 0.6686, 0.9114, 0.8164], ["Si", 0.2297, 0.364, 0.8013], ["O", 0.3445, 0.0208, 0.4608], ["N", 0.1209, 0.644, 0.9785], ["B", 0.6136, 0.4577, 0.4989], ["B", 0.5877, 0.3919, 0.8632], ["O", 0.7893, 0.9237, 0.8189], ["N", 0.8729, 0.9018, 0.4576], ["Si", 0.9532, 0.8858, 0.7424], ["B", 0.2943, 0.7476, 0.8233], ["O", 0.5623, 0.7927, 0.6024], ["B", 0.1617, 0.1635, 0.8513], ["Si", 0.2389, 0.0976, 0.4796], ["N", 0.4309, 0.8683, 0.9061], ["Si", 0.0277, 0.31, 0.9011], ["Si", 0.9658, 0.0815, 0.6066], ["B", 0.2648, 0.8351, 0.7581], ["N", 0.1245, 0.8831, 0.5445], ["N", 0.6669, 0.2044, 0.6454], ["O", 0.1861, 0.2564, 0.8289], ["N", 0.674, 0.7201, 0.9143], ["O", 0.5194, 0.7168, 0.7649], ["O", 0.3719, 0.3519, 0.8016], ["Si", 0.0596, 0.625, 0.5115], ["Si", 0.7203, 0.4984, 0.5739], ["O", 0.2386, 0.0962, 0.5292], ["N", 0.9293, 0.7322, 0.6271], ["B", 0.4026, 0.7689, 0.9325], ["N", 0.7091, 0.7777, 0.7248], ["N", 0.8337, 0.1496, 0.6102], ["Si", 0.0832, 0.7346, 0.8676], ["O", 0.5905, 0.5209, 0.4651], ["N", 0.877, 0.5308, 0.6491], ["O", 0.6484, 0.9598, 0.9312], ["N", 0.9105, 0.7619, 0.77], ["N", 0.5335, 0.3114, 0.9621], ["O", 0.9532, 0.5362, 0.5227], ["O", 0.7876, 0.3927, 0.6006], ["O", 0.38, 0.981, 0.9776], ["O", 0.8525, 0.3151, 0.6629], ["O", 0.3785, 0.964, 0.8323], ["B", 0.6352, 0.0795, 0.9245], ["Si", 0.6822, 0.2577, 0.964], ["O", 0.7911, 0.6687, 0.4771], ["N", 0.6064, 0.884, 0.8534], ["O", 0.5734, 0.4492, 0.5826], ["B", 0.1226, 0.018, 0.7684], ["O", 0.0042, 0.9912, 0.7711], ["N", 0.1098, 0.1879, 0.8921], ["O", 0.985, 0.7473, 0.5124], ["O", 0.5141, 0.3179, 0.8807], ["N", 0.1622, 0.1371, 0.9761], ["O", 0.0022, 0.3104, 0.949], ["O", 0.8842, 0.4592, 0.4558], ["B", 0.6546, 0.0378, 0.4821], ["O", 0.6387, 0.4342, 0.709], ["Si", 0.5045, 0.4039, 0.6913], ["O", 0.9265, 0.938, 0.528], ["B", 0.6911, 0.6319, 0.9456], ["O", 0.0358, 0.1059, 0.5651], ["O", 0.3046, 0.7055, 0.9275], ["Si", 0.3644, 0.1672, 0.5961], ["B", 0.7598, 0.8594, 0.6958], ["N", 0.7615, 0.6237, 0.592], ["O", 0.501, 0.1044, 0.9197], ["O", 0.3859, 0.3905, 0.4432], ["N", 0.4762, 0.4694, 0.6501], ["N", 0.8374, 0.8811, 0.8899], ["O", 0.2054, 0.7857, 0.8484], ["B", 0.5011, 0.047, 0.6033], ["Si", 0.5335, 0.3265, 0.557], ["O", 0.976, 0.8431, 0.8349], ["O", 0.5627, 0.9615, 0.4834], ["N", 0.7219, 0.4784, 0.5217], ["Si", 0.6885, 0.1391, 0.5978], ["B", 0.3954, 0.827, 0.6916], ["N", 0.6561, 0.4669, 0.8475], ["N", 0.9925, 0.4074, 0.8693], ["Si", 0.1742, 0.8689, 0.6832], ["B", 0.8997, 0.8437, 0.6102], ["Si", 0.4549, 0.8631, 0.8555], ["Si", 0.2124, 0.158, 0.9277], ["Si", 0.6861, 0.8601, 0.8973], ["B", 0.4881, 0.5139, 0.6138], ["O", 0.2359, 0.1804, 0.6141], ["O", 0.4047, 0.2836, 0.571], ["N", 0.7145, 0.1692, 0.9261], ["B", 0.6757, 0.3689, 0.7409], ["N", 0.0138, 0.647, 0.8309], ["B", 0.8678, 0.8871, 0.8477], ["Si", 0.234, 0.7764, 0.5386], ["Si", 0.7937, 0.6774, 0.7507], ["O", 0.2587, 0.4902, 0.9545], ["O", 0.3901, 0.7921, 0.6518], ["O", 0.8444, 0.5862, 0.7199], ["N", 0.2206, 0.939, 0.7803], ["N", 0.6315, 0.1312, 0.4533], ["B", 0.7499, 0.633, 0.8936], ["N", 0.6993, 0.6115, 0.7878], ["O", 0.1722, 0.352, 0.7575], ["B", 0.7888, 0.2216, 0.643], ["Si", 0.1999, 0.6101, 0.9341], ["O", 0.4364, 0.6091, 0.5965], ["B", 0.8502, 0.629, 0.621], ["O", 0.1973, 0.2265, 0.6903], ["O", 0.132, 0.7833, 0.6477], ["O", 0.7897, 0.3301, 0.7424], ["O", 0.4743, 0.7603, 0.9643], ["O", 0.967, 0.942, 0.617], ["N", 0.62, 0.0085, 0.5975], ["Si", 0.3991, 0.993, 0.9295], ["Si", 0.4643, 0.2569, 0.9218], ["O", 0.6499, 0.1715, 0.0044], ["Si", 0.1714, 0.1346, 0.6543], ["O", 0.1594, 0.1272, 0.7592], ["Si", 0.8339, 0.5398, 0.4935], ["Si", 0.4711, 0.413, 0.7736], ["O", 0.4087, 0.0399, 0.5765], ["O", 0.7711, 0.3634, 0.9775], ["Si", 0.5824, 0.8277, 0.744], ["B", 0.8404, 0.4227, 0.6357], ["O", 0.8542, 0.9247, 0.7094], ["B", 0.7152, 0.5622, 0.8286], ["O", 0.7725, 0.5577, 0.9256], ["O", 0.4962, 0.8738, 0.709], ["O", 0.3348, 0.7939, 0.5725], ["O", 0.0687, 0.8679, 0.7155], ["Si", 0.9014, 0.3364, 0.7122], ["B", 0.5465, 0.202, 0.6581], ["B", 0.2658, 0.9839, 0.8175], ["O", 0.5971, 0.3408, 0.7714], ["O", 0.4179, 0.4327, 0.7295], ["O", 0.5028, 0.2588, 0.6906], ["O", 0.61, 0.9225, 0.7806], ["N", 0.1095, 0.6033, 0.4627], ["B", 0.5709, 0.6211, 0.7813], ["O", 0.1845, 0.482, 0.8233], ["O", 0.0355, 0.8089, 0.9079], ["Si", 0.4283, 0.7478, 0.6063], ["N", 0.6471, 0.6055, 0.9842], ["B", 0.846, 0.9507, 0.4972], ["B", 0.0118, 0.8501, 0.5286], ["O", 0.2788, 0.7728, 0.4912], ["O", 0.9858, 0.2307, 0.726], ["O", 0.7826, 0.632, 0.8548]]}, "structure_after_r2scan": {"lattice_angstrom": [[11.361, 0.0, 0.0], [0.0, 11.361, 0.0], [0.0, 0.0, 33.284]], "sites_fractional": [["Ge", 0.9951, 0.9716, 0.4317], ["Ge", 0.2755, 0.2825, 0.4156], ["Ge", 0.002, 0.5126, 0.4203], ["Ge", 0.2214, 0.7024, 0.4383], ["Ge", 0.482, 0.0195, 0.4336], ["Ge", 0.7241, 0.2102, 0.4188], ["Ge", 0.4888, 0.4734, 0.4195], ["Ge", 0.7798, 0.7633, 0.4305], ["Ge", 0.1182, 0.3779, 0.3804], ["Ge", 0.3819, 0.1302, 0.3796], ["Ge", 0.1309, 0.8587, 0.3898], ["Ge", 0.3725, 0.6264, 0.3879], ["Ge", 0.631, 0.3673, 0.3798], ["Ge", 0.8908, 0.1133, 0.3867], ["Ge", 0.61, 0.8701, 0.3931], ["Ge", 0.8814, 0.6415, 0.38], ["Ge", 0.9969, 0.2467, 0.3407], ["Ge", 0.2488, 0.9958, 0.3435], ["Ge", 0.0088, 0.7577, 0.3392], ["Ge", 0.2501, 0.5044, 0.3414], ["Ge", 0.503, 0.2502, 0.3374], ["Ge", 0.7432, 0.9926, 0.3456], ["Ge", 0.499, 0.7512, 0.3434], ["Ge", 0.7549, 0.5044, 0.3413], ["Ge", 0.125, 0.125, 0.2987], ["Ge", 0.375, 0.375, 0.2987], ["Ge", 0.125, 0.625, 0.2987], ["Ge", 0.375, 0.875, 0.2987], ["Ge", 0.625, 0.125, 0.2987], ["Ge", 0.875, 0.375, 0.2987], ["Ge", 0.625, 0.625, 0.2987], ["Ge", 0.875, 0.875, 0.2987], ["Ge", 0.0, 0.0, 0.256], ["Ge", 0.25, 0.25, 0.256], ["Ge", 0.0, 0.5, 0.256], ["Ge", 0.25, 0.75, 0.256], ["Ge", 0.5, 0.0, 0.256], ["Ge", 0.75, 0.25, 0.256], ["Ge", 0.5, 0.5, 0.256], ["Ge", 0.75, 0.75, 0.256], ["Ge", 0.125, 0.375, 0.2133], ["Ge", 0.375, 0.125, 0.2133], ["Ge", 0.125, 0.875, 0.2133], ["Ge", 0.375, 0.625, 0.2133], ["Ge", 0.625, 0.375, 0.2133], ["Ge", 0.875, 0.125, 0.2133], ["Ge", 0.625, 0.875, 0.2133], ["Ge", 0.875, 0.625, 0.2133], ["Ge", 0.0, 0.25, 0.1707], ["Ge", 0.25, 0.0, 0.1707], ["Ge", 0.0, 0.75, 0.1707], ["Ge", 0.25, 0.5, 0.1707], ["Ge", 0.5, 0.25, 0.1707], ["Ge", 0.75, 0.0, 0.1707], ["Ge", 0.5, 0.75, 0.1707], ["Ge", 0.75, 0.5, 0.1707], ["Ge", 0.125, 0.125, 0.128], ["Ge", 0.375, 0.375, 0.128], ["Ge", 0.125, 0.625, 0.128], ["Ge", 0.375, 0.875, 0.128], ["Ge", 0.625, 0.125, 0.128], ["Ge", 0.875, 0.375, 0.128], ["Ge", 0.625, 0.625, 0.128], ["Ge", 0.875, 0.875, 0.128], ["Ge", 0.0007, 1.0, 0.0829], ["Ge", 0.2462, 0.2574, 0.0865], ["Ge", 0.9988, 0.499, 0.0843], ["Ge", 0.249, 0.7534, 0.0841], ["Ge", 0.5082, 0.9935, 0.0836], ["Ge", 0.7575, 0.2433, 0.0844], ["Ge", 0.4892, 0.508, 0.0901], ["Ge", 0.7529, 0.746, 0.0827], ["Ge", 0.1203, 0.3739, 0.0401], ["Ge", 0.3724, 0.1277, 0.0489], ["Ge", 0.1202, 0.8724, 0.039], ["Ge", 0.3699, 0.6205, 0.0432], ["Ge", 0.618, 0.3821, 0.055], ["Ge", 0.8789, 0.1162, 0.034], ["Ge", 0.6356, 0.8701, 0.0354], ["Ge", 0.8771, 0.6184, 0.0387], ["Ge", 0.0342, 0.226, 0.993], ["Ge", 0.2437, 0.0231, 0.0048], ["Ge", 0.9996, 0.7447, 0.993], ["Ge", 0.2116, 0.5313, 0.0002], ["Ge", 0.5106, 0.2501, 0.0129], ["Ge", 0.7942, 0.9508, 0.9857], ["Ge", 0.527, 0.706, 0.0027], ["Ge", 0.7283, 0.4879, 0.0059], ["B", 0.9439, 0.7153, 0.8017], ["N", 0.0825, 0.0286, 0.474], ["N", 0.449, 0.1019, 0.6212], ["Si", 0.6527, 0.8479, 0.6075], ["O", 0.9544, 0.4168, 0.7023], ["O", 0.2691, 0.0313, 0.91], ["O", 0.6911, 0.8675, 0.6544], ["O", 0.5323, 0.3472, 0.5025], ["O", 0.391, 0.7247, 0.8377], ["O", 0.3142, 0.2463, 0.9228], ["O", 0.2785, 0.7248, 0.7781], ["O", 0.2166, 0.2244, 0.4599], ["Si", 0.1086, 0.2134, 0.7234], ["O", 0.016, 0.1141, 0.6359], ["N", 0.2653, 0.8141, 0.7108], ["O", 0.1856, 0.9754, 0.6581], ["O", 0.1578, 0.6351, 0.5361], ["N", 0.896, 0.8405, 0.9588], ["Si", 0.0502, 0.4966, 0.8473], ["O", 0.0064, 0.6095, 0.6796], ["B", 0.9109, 0.5261, 0.6848], ["B", 0.0136, 0.686, 0.6489], ["N", 0.1079, 0.5834, 0.8856], ["O", 0.7442, 0.0112, 0.5006], ["O", 0.6188, 0.1858, 0.5521], ["O", 0.7742, 0.8211, 0.5846], ["B", 0.9114, 0.8349, 0.9143], ["O", 0.1659, 0.0301, 0.8389], ["O", 0.4739, 0.5041, 0.7852], ["Si", 0.0984, 0.0171, 0.527], ["B", 0.6472, 0.8872, 0.8121], ["Si", 0.2001, 0.335, 0.7953], ["O", 0.3282, 0.0148, 0.4536], ["N", 0.109, 0.6386, 0.9733], ["B", 0.6071, 0.4377, 0.4926], ["B", 0.5755, 0.3779, 0.8598], ["O", 0.7685, 0.8959, 0.8123], ["N", 0.858, 0.897, 0.4501], ["Si", 0.9316, 0.8678, 0.7376], ["B", 0.2808, 0.7308, 0.8192], ["O", 0.5445, 0.757, 0.6009], ["B", 0.1391, 0.143, 0.8477], ["Si", 0.224, 0.0897, 0.4742], ["N", 0.423, 0.8576, 0.905], ["Si", 0.012, 0.2961, 0.8985], ["Si", 0.9464, 0.0521, 0.5995], ["B", 0.248, 0.8197, 0.7549], ["N", 0.1144, 0.8692, 0.5376], ["N", 0.6441, 0.1745, 0.6351], ["O", 0.1455, 0.2256, 0.8194], ["N", 0.6554, 0.7156, 0.9104], ["O", 0.4976, 0.6788, 0.7526], ["O", 0.3432, 0.3209, 0.7974], ["Si", 0.0569, 0.6127, 0.5026], ["Si", 0.7118, 0.4595, 0.5665], ["O", 0.2233, 0.0897, 0.5237], ["N", 0.9149, 0.7012, 0.621], ["B", 0.3768, 0.7577, 0.9282], ["N", 0.6886, 0.7573, 0.7179], ["N", 0.8133, 0.1161, 0.6028], ["Si", 0.0621, 0.7138, 0.8611], ["O", 0.5794, 0.5101, 0.4611], ["N", 0.8602, 0.4979, 0.6426], ["O", 0.6433, 0.9546, 0.9289], ["N", 0.8921, 0.7385, 0.7633], ["N", 0.5258, 0.3047, 0.9597], ["O", 0.9464, 0.5309, 0.5147], ["O", 0.7941, 0.3591, 0.5904], ["O", 0.3703, 0.9705, 0.9754], ["O", 0.8318, 0.282, 0.6555], ["O", 0.3563, 0.9479, 0.8298], ["B", 0.6272, 0.0744, 0.9227], ["Si", 0.6763, 0.2551, 0.9614], ["O", 0.7791, 0.6587, 0.4712], ["N", 0.5879, 0.878, 0.8504], ["O", 0.5772, 0.4079, 0.574], ["B", 0.1047, 0.9959, 0.7629], ["O", 0.9857, 0.9713, 0.7662], ["N", 0.1016, 0.1787, 0.8891], ["O", 0.992, 0.7392, 0.4967], ["O", 0.5028, 0.3041, 0.8779], ["N", 0.1557, 0.1296, 0.9732], ["O", 0.9952, 0.3002, 0.9466], ["O", 0.8759, 0.4529, 0.4477], ["B", 0.6448, 0.0326, 0.4782], ["O", 0.6076, 0.3887, 0.7008], ["Si", 0.4732, 0.3502, 0.6864], ["O", 0.9111, 0.9125, 0.5215], ["B", 0.6749, 0.6254, 0.9405], ["O", 0.0134, 0.0847, 0.5578], ["O", 0.2735, 0.7101, 0.9172], ["Si", 0.3469, 0.1396, 0.5849], ["B", 0.7383, 0.8444, 0.6912], ["N", 0.7479, 0.5869, 0.5871], ["O", 0.4925, 0.0961, 0.9179], ["O", 0.3726, 0.3853, 0.4374], ["N", 0.4295, 0.4081, 0.644], ["N", 0.8219, 0.8703, 0.8841], ["O", 0.1849, 0.7631, 0.8416], ["B", 0.4815, 0.015, 0.5916], ["Si", 0.5273, 0.2964, 0.5483], ["O", 0.9558, 0.8191, 0.8288], ["O", 0.5487, 0.9616, 0.4802], ["N", 0.718, 0.459, 0.5137], ["Si", 0.6694, 0.1042, 0.5886], ["B", 0.3723, 0.8166, 0.6884], ["N", 0.6393, 0.4495, 0.8405], ["N", 0.9686, 0.3868, 0.8654], ["Si", 0.1524, 0.8478, 0.6781], ["B", 0.8812, 0.8117, 0.604], ["Si", 0.4375, 0.8519, 0.8534], ["Si", 0.2048, 0.1498, 0.9248], ["Si", 0.671, 0.8549, 0.8937], ["B", 0.4184, 0.4986, 0.6219], ["O", 0.2194, 0.152, 0.6047], ["O", 0.3949, 0.2544, 0.5599], ["N", 0.7051, 0.1648, 0.9237], ["B", 0.6478, 0.3288, 0.7339], ["N", 0.9906, 0.6232, 0.8253], ["B", 0.8487, 0.8662, 0.8416], ["Si", 0.2253, 0.7642, 0.5324], ["Si", 0.773, 0.6559, 0.744], ["O", 0.2533, 0.492, 0.9495], ["O", 0.3644, 0.7887, 0.6474], ["O", 0.8171, 0.5643, 0.7118], ["N", 0.1996, 0.9189, 0.7776], ["N", 0.6256, 0.1232, 0.4477], ["B", 0.7218, 0.6261, 0.8873], ["N", 0.6777, 0.5876, 0.7801], ["O", 0.1499, 0.3247, 0.75], ["B", 0.767, 0.1895, 0.6351], ["Si", 0.1823, 0.6035, 0.928], ["O", 0.3912, 0.5914, 0.6014], ["B", 0.8387, 0.5977, 0.6152], ["O", 0.1766, 0.2056, 0.6808], ["O", 0.1146, 0.7542, 0.644], ["O", 0.7627, 0.2914, 0.7345], ["O", 0.4325, 0.7187, 0.9611], ["O", 0.9484, 0.9115, 0.6078], ["N", 0.6001, 0.9729, 0.5866], ["Si", 0.3907, 0.9836, 0.9278], ["Si", 0.4552, 0.2492, 0.92], ["O", 0.6496, 0.1708, 0.0023], ["Si", 0.1546, 0.1095, 0.6457], ["O", 0.1459, 0.0969, 0.7476], ["Si", 0.8254, 0.5297, 0.4867], ["Si", 0.4448, 0.375, 0.7686], ["O", 0.3909, 0.0127, 0.5639], ["O", 0.7623, 0.3651, 0.9731], ["Si", 0.5604, 0.7986, 0.7384], ["B", 0.8308, 0.3881, 0.6281], ["O", 0.8302, 0.9106, 0.7059], ["B", 0.6923, 0.548, 0.8219], ["O", 0.7452, 0.5462, 0.9178], ["O", 0.4758, 0.8563, 0.705], ["O", 0.3261, 0.776, 0.5664], ["O", 0.0421, 0.8509, 0.7082], ["Si", 0.8768, 0.3026, 0.7059], ["B", 0.5252, 0.1626, 0.6487], ["B", 0.2417, 0.9629, 0.8154], ["O", 0.5711, 0.3029, 0.7651], ["O", 0.3888, 0.3815, 0.7241], ["O", 0.48, 0.2071, 0.6834], ["O", 0.5828, 0.8849, 0.7774], ["N", 0.1119, 0.5845, 0.455], ["B", 0.5498, 0.5881, 0.772], ["O", 0.1572, 0.4538, 0.8171], ["O", 0.0162, 0.7889, 0.9015], ["Si", 0.4052, 0.7348, 0.6046], ["N", 0.6385, 0.6038, 0.9803], ["B", 0.8335, 0.937, 0.4912], ["B", 0.0042, 0.8344, 0.5197], ["O", 0.2734, 0.7622, 0.4852], ["O", 0.9667, 0.2, 0.7177], ["O", 0.7478, 0.6287, 0.8478]]}, "definitions": "The barrier for holes is the channel's valence edge less the insulator's, and that for electrons is the insulator's conduction edge less the channel's. By our own rule, the glass's valence edge passes over one filled level for every 20 anions, which in oxides usually puts it 0.2 to 0.7 eV under the highest, and with nitrogen can put it further. Its conduction edge passes over up to as many empty levels that are spread over fewer than ten atoms.", "notes_on_the_results": {"why_null": "Most of this design's stacks have no gap, so charge can cross their interfaces and pin the line-up. The mean barriers are left null, as are those of each stack with no gap."}, "run_times": ["r²SCAN and HSE06 on the channel's crystal in our DFT code (8 atoms): 44 s on 16 vCPUs (Intel Xeon).", "melt, quench and vibrations of the glass with PET-MAD, 6 runs (126 atoms): 2,983 to 3,091 s each on 4 vCPUs (AMD EPYC).", "r²SCAN relaxation of the glass in our DFT code, 6 runs (126 atoms): 103 to 476 s each on 16 vCPUs (AMD EPYC).", "levels of the glass in our DFT code, once with HSE06 and twice with dielectric-dependent PBE0, 6 runs (126 atoms): 282 to 423 s each on 16 vCPUs (AMD EPYC, Intel Xeon).", "melt and quench of the insulator on the channel with PET-MAD, 10 runs (263 atoms): 707 to 1,778 s each on 16 vCPUs (AMD EPYC, Intel Xeon).", "r²SCAN relaxation of the stack in our DFT code, 10 runs (263 atoms): 306 to 1,184 s each on 16 vCPUs (AMD EPYC, Intel Xeon)."]}